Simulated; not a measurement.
{"formula": "Pb2CdRuO6", "space_group": "P2_1/c", "property": "magnetic ground state among collinear orders", "method": {"name": "r²SCAN", "program": "dft", "known_error": "On oxides and halides that come out as metals without a U in our tests, it told rightly whether a magnet has a net moment or is an antiferromagnet in 25 of 44, and gave moments to 32 of 38 that have no magnetic order. Its competing phases and elements may have used any of our builds. Put on one zero, their energies agreed within 0.13 meV per atom in nine of ten, but about one magnetic run in fifty ended in another state."}, "notes": ["The moments are spins alone, and a site's is that within a sphere whose radius is about 0.4 of its atom's shortest bond. That holds only a third to three quarters of a 4d or 5d ion's spin.", "A label such as O1 counts that element's sites, in the structure's order.", "The values with spin–orbit coupling rest on a further run, with no atom moved and the spins started along c. All the others leave it out.", "The polarisation is averaged over about 0.1 eV.", "Without a U, r²SCAN can turn an insulating oxide or halide with moments into a metal.", "The magnetic orders were compared without spin–orbit coupling, which is strong on Ru, and can change which is lowest.", "r²SCAN can give a metal moments that are too large, or that the real one lacks, and can choose the wrong order."], "caution": "Some of these results are doubtful; see the notes after them.", "structure": {"cell": {"a": 5.625, "b": 5.898, "c": 9.822, "beta": 124.48}, "sites": [["Pb", "4e", 0.2328, 0.0447, 0.7423], ["Cd", "2a", 0, 0, 0], ["Ru", "2d", 0.5, 0, 0.5], ["O", "4e", 0.1758, 0.1774, 0.4605], ["O", "4e", 0.2616, 0.7317, 0.4385], ["O", "4e", 0.3716, 0.0482, 0.272]], "relaxed_in": "r²SCAN", "starting_structure": "a calculated one from the Alexandria database"}, "values": {"magnetic_order": "ferromagnetic", "kind_of_order_is_decided_in_this_method": false, "net_moment_μB_per_formula_unit": 2.0, "magnetisation_T": 0.17, "site_moments_μB": {"Ru": 1.21, "O1": 0.06, "O2": 0.06, "O3": 0.04}, "spin_polarisation_at_fermi_level_percent": 100, "whole_band_gap_of_the_insulating_spin_eV": 0.46, "with_spin_orbit": {"sizes_of_spin_moments_μB": {"Ru": 1.2}, "net_spin_moment_μB_per_formula_unit": 1.99}, "without_it_on_the_same_k_points": {"sizes_of_spin_moments_μB": {"Ru": 1.21}, "net_spin_moment_μB_per_formula_unit": 2.0}, "list_of_orders": [{"order": "parallel spins", "energy_meV_per_magnetic_atom": 0}, {"order": "spins opposed in none of the Ru–Ru pairs at 5.63 Å, 1/4 at 5.73 Å and half at 5.90 Å", "energy_meV_per_magnetic_atom": 16.3}, {"order": "spins opposed in none of the Ru–Ru pairs at 5.63 Å, half at 5.73 Å and none at 5.90 Å", "energy_meV_per_magnetic_atom": 24}, {"order": "spins opposed in none of the Ru–Ru pairs at 5.63 Å, half at 5.73 Å and all at 5.90 Å", "energy_meV_per_magnetic_atom": 45}, {"order": "spins opposed in all of the Ru–Ru pairs at 5.63 Å, half at 5.73 Å and none at 5.90 Å", "energy_meV_per_magnetic_atom": 65}]}, "ground_state": {"method": "r²SCAN", "program": "dft", "energy_above_hull_meV_per_atom": 39}, "notes_on_the_results": {"notes": ["By their coarse meshes of k-points, the list's energies can be several meV off.", "The magnetic order is undecided, since the lowest states are too close to rank with confidence. One of them has opposed spins and no net moment, and the values are for another.", "This is the lowest state found from ten collinear starts. The list's distances and energies, per Ru, are from rougher runs with fewer k-points, on the structure relaxed from parallel spins. With the two compared states relaxed and with the full k-points, the best other state (spins opposed in none of the pairs at 5.63 Å, half at 5.73 Å and none at 5.90 Å) lies 2.9 meV per Ru higher. The best other state turns over less often than the simplest orders do, as with two layers up and two down, or unevenly, as with one spin in four. Against parallel spins, the lowest of the simplest lies at +64 meV per Ru with the full k-points. The list leaves out further states, from +70 up.", "It is a half-metal, with its gap in the minority spin."]}}